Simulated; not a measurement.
{"subject": "Segregation of P in place of Co to the Σ9 (221)[1-10] symmetric tilt boundary of CoSi2 (fluorite)", "series": ["Guests in place of Co at the Σ9 (221)[1-10] symmetric tilt boundary of CoSi2 (fluorite), in which the guest changes", "P in place of Co at the grain boundaries of CoSi2 (fluorite), in which the boundary changes"], "method": "Plane-wave PAW r²SCAN, at a cutoff of 510 eV, with no spin–orbit coupling, zero-point energy or entropy. The periodic cell has 252 sites and one guest for every 1.27 nm² of the boundary, 11.3 Å from its images. Its size is fixed, and its second boundary, whose atoms are held, is 12.5 Å away. The learned potential PET-MAD proposed forms at the boundary from 35 starts. r²SCAN relaxed 6 of those forms, mostly the likeliest to be lowest. The perfect crystal, in a cell of 96 sites, was searched likewise. Throughout, the perfect crystal included, the guest replaces one Co atom. It may prefer another sort of site, which isn't compared here. A guest beside a vacancy wasn't tried, and a large one may lie lower there. Relaxations ran to 0.015 eV/Å, looser than the program's default, on 4 k-points with a Gaussian smearing of 0.25 eV. Each energy is a single point on 20 k-points, at a smearing of 0.15 eV, with a search for lower electronic states, extrapolated to no smearing. In those the program solves a few k-points and interpolates to the rest, which isn't its default, and the search's trials take a coarser mesh. The other cells' meshes are about as dense. The other methods are such single points on r²SCAN's lowest structures, scaled to their own volume of CoSi2: PBEsol (390 eV, lengths × 0.9993) and RPBE (390 eV, lengths × 1.0144). Neighbours are an element's atoms up to 1.25 times as far as its nearest. A segregation energy is a form's energy less that of the guest's lowest form in the perfect crystal, so a negative one means that the boundary binds it. Whether the guest would dissolve or precipitate isn't tested.", "known_errors": "In our tests on 6 cases in conducting compounds, twice the area moved the lowest segregation energy by 0.03 eV on average (3% of the mean size, and at most 0.05 eV), and the change in the work of separation by 0.02 eV on average (2% of the mean size, and at most 0.03 eV). Harder searches on other potentials found a form over 0.05 eV lower, in the bulk or at the boundary, in 1 of 20 random cases, and on the faces in 1 of 20. The wider cells were of NiAl, RuAl and TiN, the searches were in those, ZrN and TaN, and neither had a silicide or an antisite. ", "lab_check": "Too few measurements could be compared to pass or fail our segregation energies in conducting compounds. Against the only one, a loosely measured free energy in NiAl, r²SCAN bound the guest too strongly, by 438% of the measured size.", "clean_boundary": {"method": "r²SCAN", "crystal": "fluorite", "sigma": 9, "disorientation_deg": 38.94, "energy_J_m2": 0.974, "excess_volume_A": 0.09, "work_of_separation_J_m2": 2.75, "roomiest_hole_radius_A": 2.41, "roomiest_hole_radius_in_the_bulk_A": 2.3, "repeat_in_coincidence_cells": 1, "found_by": "A search of 718 trials on interatomic potentials, ranked by the learned PET-MAD, varied the grains' slide, the boundary's number of atoms and its repeat, at the crystal's composition. r²SCAN relaxed the lowest candidates, and this is the lowest of those that ended soundly, or the simplest that ties with it. Another form lies within 3% of its energy."}, "in_the_perfect_crystal": [{"form": "in place of Co", "r²SCAN": {"site_without_the_guest": {"neighbours": "8 Si at a mean 2.30 Å", "Voronoi_volume_A3": 10.6}, "guest_to_neighbours_A": {"Si": [2.45, 2.45, 2.46, 2.46, 2.46, 2.46, 2.46, 2.46]}, "guest_Voronoi_volume_A3": 12.8, "largest_move_of_the_host_A": 0.15, "guest_Bader_charge_e": -1.69}}], "at_the_boundary": [{"form": "in place of Co, 0.6 Å from the plane", "such_places_per_nm2": 4.72, "r²SCAN": {"site_without_the_guest": {"neighbours": "7 Si at a mean 2.25 Å and 1 Co at a mean 2.78 Å", "Voronoi_volume_A3": 10.7}, "guest_off_that_site_A": 0.33, "guest_to_neighbours_A": {"Si": [2.23, 2.37, 2.37, 2.4, 2.59, 2.62, 2.62], "Co": [2.49]}, "guest_Voronoi_volume_A3": 13.0, "largest_move_of_the_host_A": 0.28, "guest_Bader_charge_e": -1.63, "segregation_energy_eV": 0.06}}, {"form": "in place of Co, 2.1 Å from the plane (the roomiest site)", "such_places_per_nm2": 4.72, "r²SCAN": {"site_without_the_guest": {"neighbours": "7 Si at a mean 2.33 Å and 1 Co at a mean 2.78 Å", "Voronoi_volume_A3": 12.0}, "guest_off_that_site_A": 0.44, "guest_to_neighbours_A": {"Co": [2.28], "Si": [2.32, 2.32, 2.35, 2.61, 2.61, 2.82, 2.83, 2.84]}, "guest_Voronoi_volume_A3": 13.9, "largest_move_of_the_host_A": 0.23, "guest_Bader_charge_e": -1.26, "segregation_energy_eV": 0.13}}, {"form": "in place of Co, 1.4 Å from the plane", "such_places_per_nm2": 4.72, "r²SCAN": {"site_without_the_guest": {"neighbours": "8 Si at a mean 2.31 Å", "Voronoi_volume_A3": 10.7}, "guest_to_neighbours_A": {"Si": [2.33, 2.33, 2.33, 2.41, 2.46, 2.46, 2.48, 2.87]}, "guest_Voronoi_volume_A3": 12.8, "largest_move_of_the_host_A": 0.33, "guest_Bader_charge_e": -1.86, "segregation_energy_eV": 0.33}}, {"form": "in place of Co, 3.1 Å from the plane (the tightest site)", "such_places_per_nm2": 4.72, "r²SCAN": {"site_without_the_guest": {"neighbours": "8 Si at a mean 2.30 Å", "Voronoi_volume_A3": 10.5}, "guest_to_neighbours_A": {"Si": [2.35, 2.36, 2.38, 2.39, 2.43, 2.47, 2.47, 2.76]}, "guest_Voronoi_volume_A3": 12.7, "largest_move_of_the_host_A": 0.35, "guest_Bader_charge_e": -1.76, "segregation_energy_eV": 0.49}}], "lowest_form": {"segregation_energy_eV": {"r²SCAN": 0.06, "PBEsol": -0.02, "RPBE": 0.0}, "agreement": "In r²SCAN the guest prefers the bulk. In PBEsol and RPBE the value is within 0.05 eV of zero. They span 0.08 eV, or 133% of the largest."}, "cohesion": {"method": "The cell is parted at the weakest cut that was found for the clean boundary (others may be as weak) by 13 Å of vacuum, with a dipole correction, and relaxed. The change in the work of separation is the guest's energy on the faces less that in its lowest form at the boundary (Rice and Wang's measure), so a positive one strengthens it and a negative one embrittles it. This is ideal brittle parting, with no plasticity, and it matters only as far as the guest gathers there. r²SCAN relaxed 2 of the potential's forms on the faces.", "lab_check": "Too few measurements could be compared to pass or fail our changes to cohesion in conducting compounds. r²SCAN had the right sign for 0 of 2 guests that mechanical tests find to strengthen NiAl's boundaries, or for 2 of 2 with the guest left where the cut finds it. No other compound was checked.", "with_the_guest_in_its_lowest_form_on_or_just_under_either_face": {"form": "in place of Co, in the outermost plane of a face that ends in Co and Si", "r²SCAN": {"site_without_the_guest": {"neighbours": "6 Si at a mean 2.29 Å"}, "guest_to_neighbours_A": {"Si": [2.46, 2.47, 2.5, 2.5, 2.51, 2.52]}, "largest_move_of_the_host_A": 0.23, "guest_Bader_charge_e": -1.16, "change_in_work_function_eV": -0.02, "segregation_energy_eV": -1.72}, "change_in_work_of_separation_eV_per_guest": {"r²SCAN": -1.78, "PBEsol": -1.68, "RPBE": -1.59}, "at_this_coverage": {"r²SCAN": {"J_m2": -0.22, "percent_of_the_clean_work": -8.2}}, "agreement": "The methods agree on the sign. In r²SCAN, PBEsol and RPBE it lowers the work of separation of the boundary. They span 0.19 eV, or 11% of the largest."}, "with_the_guest_left_where_that_cut_finds_it": "the same form"}, "structure": {"about": "The lowest form at the boundary, relaxed in r²SCAN, in Å, from the guest outwards. The boundary is normal to z.", "cell": [[11.276, 0.0, 0.0], [0.0, 11.276, 0.0], [0.0, 0.0, 24.979]], "atoms": "P 0.00 0.00 0.00; Si 0.00 1.64 1.52; Si 2.09 -1.10 0.20; Si -2.09 -1.09 0.20; Si 0.00 -1.78 -1.61; Co 0.00 -0.43 2.45; Si 0.00 0.82 -2.45; Si 2.00 1.64 -0.43; Si -2.00 1.64 -0.43; Si -1.87 -1.71 2.41; Si 1.87 -1.71 2.41; Co -1.87 -2.88 -1.04; Co 1.87 -2.88 -1.04; Co 1.87 2.71 1.67; Co -1.87 2.71 1.68; Si 1.90 0.84 3.07; Si -1.90 0.84 3.07; Co 3.76 0.23 -0.26; Co -3.76 0.23 -0.26; Co 0.00 -1.05 -3.69; Co 1.85 2.03 -2.68; Co -1.85 2.03 -2.68; Si 0.00 -4.08 -0.74; Si -3.79 1.58 1.45; Si 3.80 1.58 1.45; Si 3.78 -1.66 -1.56; Si -3.78 -1.66 -1.56; Si 1.90 -2.30 -3.31; Si -1.90 -2.30 -3.30; Co -3.76 -0.47 2.44; Co 3.76 -0.47 2.44; Si 3.77 0.81 -2.42; Si -3.78 0.81 -2.42; Si 1.89 0.20 -4.16; Si -1.90 0.20 -4.16; Si 0.00 4.00 2.23; Si 0.00 -2.34 3.95; Si 0.00 3.34 -3.23; Si -1.88 -4.11 1.16; Si 1.88 -4.11 1.16; Si 1.88 3.98 -1.67; Si -1.88 3.98 -1.67; Si 0.00 0.17 4.78; Si -1.88 4.66 0.58; Si 1.89 4.66 0.58; Co -1.88 -3.60 3.47; Co 1.88 -3.60 3.47; Co 3.76 -1.06 -3.74; Co -3.76 -1.06 -3.74; Si 1.88 3.32 3.96; Si -1.88 3.33 3.96; Co 0.00 -5.43 0.94; Co 0.00 5.21 -1.81; Si 3.76 -4.05 -0.74; Si -3.76 -4.05 -0.74; Si 1.88 -4.78 -2.39; Si -1.89 -4.78 -2.39; Si 5.64 -0.96 0.10; Co 1.88 1.41 5.23; Co -1.89 1.41 5.23; Si 0.00 -4.84 3.11; Si 0.00 -2.94 -5.05; Si 5.64 1.56 -0.46; Si 3.75 3.97 2.22; Si -3.75 3.97 2.22; Si 3.77 -2.34 3.93; Si -3.77 -2.34 3.93; Si -0.01 -0.44 -5.91; Si 3.75 3.32 -3.23; Si 1.87 2.67 -4.99; Si -3.75 3.32 -3.22; Si -1.88 2.67 -4.99; Si 3.76 0.15 4.77; Si -3.77 0.15 4.77; Si 0.00 2.67 5.74; Si -5.64 -1.74 2.33; Co 0.00 4.55 4.42; Co 0.00 -1.71 6.11; Co 5.64 -2.89 -1.03; Si 5.64 0.83 3.07; Co 1.88 -4.21 -4.56; Co -1.89 -4.21 -4.56; Co -5.64 2.75 1.75; Co 5.64 2.06 -2.77; Co -3.75 -5.43 0.93; Co 3.75 -5.43 0.93; Co 3.76 5.21 -1.80; Co -3.76 5.21 -1.80; Co -0.01 3.93 -5.41; Co 1.87 0.82 -6.37; Co -1.88 0.82 -6.37; Si 1.88 -2.98 5.72; Si -1.88 -2.98 5.72; Si 0.00 -5.45 -4.09; Si 1.88 -0.46 6.58; Si -1.89 -0.46 6.58; Si -3.75 -4.84 3.09; Si 3.76 -4.84 3.09; Si 5.64 -2.30 -3.30; Si 3.76 -2.95 -5.06; Si -3.77 -2.95 -5.06; Si 5.64 0.20 -4.17; Si 3.76 -0.43 -5.94; Si -3.77 -0.43 -5.94; Si -5.64 -4.11 1.14; Si 5.64 3.95 -1.66; Si -0.01 2.09 -6.80; Si -5.63 4.66 0.59; Si 3.76 2.67 5.74; Si -3.76 2.67 5.74; Co 3.75 -1.71 6.11; Co 3.75 4.55 4.42; Co -3.75 4.56 4.42; Co -3.76 -1.71 6.11; Co -5.64 -3.60 3.45; Si 1.87 -5.46 4.86; Si -1.88 -5.46 4.86; Co -0.01 -2.29 -7.26; Co 3.74 3.93 -5.41; Si -5.64 3.33 3.98; Co -3.75 3.93 -5.41; Si 5.64 -4.78 -2.39; Si 3.76 -5.46 -4.09; Si -3.76 -5.46 -4.09; Co 5.63 1.41 5.23; Si 1.87 -3.56 -6.77; Si -1.89 -3.56 -6.77; Si 1.87 2.06 7.45; Si -1.89 2.06 7.45; Si 5.63 2.67 -5.02; Si 1.87 -1.05 -7.74; Si -1.89 -1.05 -7.74; Si 3.75 2.08 -6.79; Si -3.76 2.08 -6.79; Si 1.87 5.19 -5.88; Si -1.88 5.19 -5.88; Si -0.01 -3.56 7.49; Co 5.63 -4.21 -4.56; Si -0.01 -1.08 8.34; Si 0.00 5.19 6.62; Co 3.75 -2.30 -7.27; Co -3.77 -2.30 -7.27; Si 5.63 -2.98 5.70; Co 5.63 0.82 -6.39; Co -0.01 3.32 7.95; Si 5.63 -0.46 6.58; Co 1.87 -4.83 7.08; Co -1.88 -4.83 7.08; Si 1.87 1.43 -8.57; Si -1.89 1.43 -8.57; Si -0.01 4.56 -7.64; Co 1.87 0.18 8.76; Co -1.89 0.18 8.76; Si 3.75 -3.57 7.49; Si -3.77 -3.57 7.48; Si 3.75 -1.08 8.33; Si 3.75 5.19 6.61; Si -3.77 -1.08 8.33; Si -3.76 5.19 6.62; Si 5.64 -5.46 4.85; Si -0.01 1.41 9.23; Co 3.75 3.32 7.95; Co -3.77 3.33 7.95; Co -0.01 2.70 -9.04; Si 5.63 -3.56 -6.77; Si -0.01 -4.21 -8.53; Si 5.63 2.06 7.45; Si -0.01 -1.73 -9.43; Si 5.63 -1.05 -7.74; Si 5.63 5.18 -5.88; Si 3.75 4.56 -7.64; Si -3.77 4.56 -7.64; Si 1.87 4.57 8.43; Si -1.89 4.57 8.43; Co 1.87 -5.45 -8.07; Co -1.89 -5.45 -8.07; Si 3.75 1.41 9.22; Si -3.77 1.41 9.22; Co 3.75 2.69 -9.04; Co -3.77 2.69 -9.04; Co -0.01 -2.94 9.73; Si -0.01 0.82 -10.15; Co 1.87 -0.44 -10.04; Co -1.89 -0.44 -10.04; Si 3.75 -4.22 -8.53; Si -3.77 -4.22 -8.53; Co 5.63 -4.83 7.07; Si 3.75 -1.73 -9.44; Si -3.77 -1.73 -9.43; Si 1.87 -4.21 9.26; Si -1.89 -4.21 9.26; Si 5.63 1.43 -8.58; Si 1.87 3.94 -9.40; Si -1.89 3.94 -9.40; Si 1.87 -1.70 10.09; Si -1.89 -1.70 10.09; Co 5.63 0.18 8.77; Co 3.75 -2.95 9.73; Co -3.77 -2.95 9.73; Si -0.01 3.90 10.12; Si 3.75 0.82 -10.15; Si -3.77 0.82 -10.15; Si 5.63 4.58 8.43; Si 1.87 0.78 10.96; Si -1.89 0.78 10.96; Co 5.63 -5.46 -8.07; Co -0.01 -3.62 -10.79; Si 3.75 3.90 10.12; Si -3.77 3.90 10.12; Si 1.87 -2.47 -11.07; Si -1.89 -2.47 -11.07; Si 1.87 -4.86 -10.27; Si -1.89 -4.86 -10.27; Co 5.63 -0.44 -10.05; Si 5.63 -4.21 9.26; Si 5.63 3.94 -9.40; Co -0.01 2.02 11.48; Si 5.63 -1.70 10.09; Si -0.01 3.21 -11.33; Si -0.01 -4.81 10.84; Co 3.75 -3.62 -10.79; Co -3.77 -3.62 -10.79; Co 1.87 5.20 10.73; Co -1.89 5.20 10.73; Co 3.75 2.02 11.48; Co -3.77 2.02 11.48; Si -0.01 -2.42 12.02; Si 1.87 3.16 11.76; Si -1.89 3.16 11.76; Si 5.63 0.78 10.96; Si 3.75 3.21 -11.33; Si -3.77 3.21 -11.33; Si -0.01 0.08 -12.39; Co 1.87 -1.09 12.24; Co -1.89 -1.09 12.24; Si 3.75 -4.81 10.84; Si -3.77 -4.81 10.84; Co 1.87 4.55 -11.55; Co -1.89 4.55 -11.55; Si 5.63 -2.47 -11.07; Si 5.63 -4.86 -10.27; Si 3.75 -2.42 12.02; Si -3.77 -2.42 12.02; Si 3.75 0.08 -12.39; Si -3.77 0.08 -12.39; Si -0.01 -5.56 -11.90; Co 5.63 5.20 10.73; Si 5.63 3.16 11.76; Co 5.63 -1.09 12.24; Co 5.63 4.55 -11.55; Si 3.75 -5.56 -11.90; Si -3.77 -5.56 -11.90"}, "run_times": ["relaxations with the learned potential PET-MAD, which propose the guest's sites, 3 runs (96 to 252 atoms): 59 to 497 s each on 16 vCPUs (AMD EPYC).", "r²SCAN relaxation, 2 runs (96 atoms): 70 to 88 s each on 8 vCPUs (AMD EPYC).", "r²SCAN single point, with a search for lower electronic states, in the DFT code, 2 runs (96 atoms): 358 to 477 s each on 8 vCPUs (AMD EPYC).", "PBEsol stresses of the perfect crystal, for its lattice, in the DFT code (3 atoms): 6 s on 16 vCPUs (AMD EPYC).", "PBEsol single point, with a search for lower electronic states, in the DFT code, 2 runs (96 atoms): 156 to 176 s each on 8 vCPUs (AMD EPYC).", "RPBE stresses of the perfect crystal, for its lattice, in the DFT code (3 atoms): 6 s on 16 vCPUs (AMD EPYC).", "RPBE single point, with a search for lower electronic states, in the DFT code, 2 runs (96 atoms): 163 to 171 s each on 8 vCPUs (AMD EPYC).", "r²SCAN relaxation (252 atoms): 13 s on one H200.", "r²SCAN relaxation, 8 runs (252 atoms): 222 to 1,255 s each on 16 vCPUs (AMD EPYC, Intel Xeon).", "r²SCAN single point, with a search for lower electronic states, in the DFT code, 2 runs (252 atoms): 66 to 96 s each on one H200.", "r²SCAN single point, with a search for lower electronic states, in the DFT code, 4 runs (252 atoms): 763 to 3,971 s each on 32 vCPUs (AMD EPYC, Intel Xeon).", "PBEsol single point, with a search for lower electronic states, in the DFT code, 2 runs (252 atoms): 40 to 46 s each on one H100.", "PBEsol single point, with a search for lower electronic states, in the DFT code, 2 runs (252 atoms): 31 to 41 s each on one H200.", "RPBE single point, with a search for lower electronic states, in the DFT code, 2 runs (252 atoms): 41 to 57 s each on one H100.", "RPBE single point, with a search for lower electronic states, in the DFT code, 2 runs (252 atoms): 40 to 48 s each on one H200.", "r²SCAN relaxation, 3 runs (252 atoms): 19 to 20 s each on one H100.", "r²SCAN single point, with a search for lower electronic states, in the DFT code (252 atoms): 105 s on one H100."]}